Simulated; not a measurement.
{"material": "amorphous Zr₅₆P₂₅Ir₁₄Si₅", "nominal_atomic_percent": {"Ir": 14.0, "P": 25.0, "Si": 5.0, "Zr": 56.0}, "how_its_cells_were_made": "The learned potential PET-MAD-S 1.6 cooled 6 melts of about 100 atoms (starting temperature 2600 to 2800 K) at 28 to 31 K/ps, with its pressure corrected to DFT's, to 45% of their starting temperature, and then to 300 K in a few ps. VASP, in r²SCAN at one k-point, without spin, then relaxed each glass's atoms and volume at 0 K. So fast a quench leaves more disorder than a real glass has, and the composition may really crystallise or unmix.", "cells": 6, "density": {"method": "The volume that VASP's r²SCAN gave after the learned potential's quench.", "known_error": "Against 31 measured amorphous metals it was 3% high on average, and its root-mean-square error in a change was 9%.", "g_per_cm3": 7.64}, "resistivity": {"method": "Calculated by the Kubo–Greenwood formula, in r²SCAN without spin, by our plane-wave PAW DFT code, at 500 eV on a shifted 3×3×3 mesh. The formula's delta function is broadened to a half-width of 0.1 eV at 1/e of its height. The cells' conductivities are averaged over the axes and then over the cells. The structure is VASP's relaxed one, with no thermal motion, so the temperature enters only by the Fermi function. Spin–orbit coupling, localisation beyond the cell, and a real sample's impurities, voids and surfaces are left out.", "known_error": "It narrowly missed our bar on 93 measured amorphous metals with under 40% of Mn, Fe and Co. It was about 10% low on average, and the root-mean-square error of the logarithm was 26% (32% among films), against 53% for one constant. By a split made afterwards, the 71 that are based on transition metals give 21% against 28%, with 83% of clearly different pairs in the right order, where our bar is 85%. All ten that measure over 300 µΩ cm came out at 0.4 to 0.7 of that. Only one of the 93 held nitrogen, and none was a boride or phosphide of an early transition metal.", "numerical_tests": "In tests on other cells, a 4×4×4 mesh moved seven resistivities by −2 to +7%. In PBEsol, 200 atoms moved three glasses' by about 1%, and raised a better conductor's by 19%. Our own sum on VASP's matrix elements agreed within 3% in three cells, in r²SCAN and PBEsol.", "cautions": ["Some of these results are doubtful; see the notes after them."], "at_300_k_microohm_cm": 232.0, "its_standard_error_over_the_cells": 5.0, "by_cell_microohm_cm": {"1": 219.0, "2": 216.0, "3": 234.0, "4": 248.0, "5": 232.0, "6": 245.0}, "at_other_broadenings_microohm_cm": {"0.05 eV": 238.0, "0.2 eV": 224.0, "0.4 eV": 208.0}, "notes_on_the_results": {"cautions": ["In cells 3, 4 and 6, the program found no broadening at which the conductivity is level at 300 K.", "The ten checked alloys that were calculated at over 200 µΩ cm came out at 0.5 to 1.4 of their measured values, and mostly too low."]}}, "thermal_conductivity": {"method": "The electrons' part is from the same Kubo–Greenwood sums, in r²SCAN without spin, by our plane-wave PAW DFT code. The vibrations' part is by the harmonic theory of Allen and Feldman, in r²SCAN without spin, by our plane-wave PAW DFT code. That relaxed the atoms of cells 1 and 2 again, and found the force constants by perturbation theory, at 500 eV and Γ with the levels smeared by 0.2 eV. They were interpolated to 4×4×4 wavevectors, and the theory's delta function was given a standard deviation of 0.54 to 0.55 meV. The structure is frozen at every temperature. Anharmonicity and the long free paths of sound waves are left out.", "known_error": "It failed our check on 17 totals from laboratories, with a root-mean-square error of the logarithm of 44%, against 42% for a guess from one resistivity for all. Without one paper's three Fe–Sn films, whose values are indirect, those are 27 and 39%. By a split made afterwards, the seven non-magnetic ones, all bulk glasses of Zr or Pd, give 9 and 15%, but are too few to judge by. The electrons' part has the resistivity's error. In five non-magnetic glasses the vibrations' part was 0.4 to 0.8 of what the measured total leaves after the Wiedemann–Franz law. Only room temperature was compared.", "total_at_300_k_w_per_m_k": 3.63, "electrons_part_at_300_k_w_per_m_k": 3.21, "their_lorenz_number_v2_per_k2": 2.48e-08, "vibrations_part_at_300_k_w_per_m_k": 0.43, "total_by_temperature_w_per_m_k": {"100 K": 1.39, "150 K": 1.97, "200 K": 2.53, "250 K": 3.08, "300 K": 3.63, "400 K": 4.75, "500 K": 5.89, "600 K": 7.06}}, "thermopower": {"method": "The same Kubo–Greenwood sums, in r²SCAN without spin, by our plane-wave PAW DFT code.", "known_error": "It isn't converged in the mesh or the broadening, and halving or doubling that flipped its sign in about a third of 270 alloys. In three papers' nine glasses, eight of them based on Ca or Ga, its sign was right, and its root-mean-square error was 4 µV/K, against 6 for guessing zero. It didn't follow their changes with composition.", "at_300_k_microvolt_per_k": -0.4, "its_standard_error_over_the_cells": 2.0, "at_other_broadenings_microvolt_per_k": {"0.05 eV": -1.4, "0.2 eV": -0.6}}, "density_of_states": {"method": "Our sums over the same levels, in r²SCAN without spin, by our plane-wave PAW DFT code, each broadened by exp(−x²/s²) with s = 0.15 eV, and counting both spins.", "known_error": "It wasn't checked against measurements. A measured Sommerfeld coefficient is larger than the bare one, by the electrons' coupling to vibrations and spins.", "at_the_fermi_level_per_ev_and_atom": 0.6, "bare_sommerfeld_coefficient_mj_per_k2_and_mole_of_atoms": 1.4, "by_depth_below_the_fermi_level_per_ev_and_atom": {"0.5 eV": 0.71, "1 eV": 0.74, "1.5 eV": 0.57, "2 eV": 0.61, "2.5 eV": 0.74, "3 eV": 0.87, "3.5 eV": 0.93, "4 eV": 0.9, "4.5 eV": 0.73, "5 eV": 0.61, "5.5 eV": 0.52, "6 eV": 0.31, "6.5 eV": 0.12, "7 eV": 0.01, "7.5 eV": 0.0, "8 eV": 0.02}}, "thermodynamics": {"method": "Our harmonic sums over the modes of cells 1 and 2, in r²SCAN without spin, by our plane-wave PAW DFT code, at constant volume and with no part for electrons or spins.", "known_error": "They weren't checked against measurements. They leave out anharmonicity, expansion, the glass transition and the configurational entropy.", "heat_capacity_j_per_g_k": {"100 K": 0.168, "150 K": 0.216, "200 K": 0.241, "250 K": 0.256, "300 K": 0.264, "400 K": 0.273, "500 K": 0.278, "600 K": 0.28}, "vibrational_entropy_at_300_k_j_per_k_and_mole_of_atoms": 32.4, "zero_point_energy_mev_per_atom": 34.8}, "run_times": ["r²SCAN ground state and Kubo–Greenwood sums in our DFT code, 6 runs (98 to 102 atoms): 225 to 271 s each on 16 vCPUs (AMD EPYC).", "r²SCAN relaxation, perturbation theory and Allen–Feldman sums in our DFT code, 2 runs (98 to 102 atoms): 658 to 2,584 s each on 16 vCPUs (AMD EPYC)."]}